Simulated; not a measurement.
{"formula": "Mg16VAl12", "space_group": "R3m", "property": "relaxed structure and formation energy", "method": {"name": "r²SCAN", "program": "dft", "known_error": "On magnetic metals in our tests, it missed measured formation enthalpies by 0.08 eV per atom and volumes by 2% on average. Its competing phases and elements may have used any of our builds. Put on one zero, their energies agreed within 0.13 meV per atom in nine of ten, but about one magnetic run in fifty ended in another state."}, "notes": ["A learned potential took the relaxation's first steps, and DFT finished it. No distortion of lower symmetry was looked for, except any that an order of spins or orbitals brings, so the crystal may be unstable against one.", "The hull is built from a list of measured and predicted phases of these elements, in the same method. Most of those were relaxed by a learned potential and then loosely by DFT, which in a few left the potential's cell as it was.", "In our tests the cohesive energies of 22 transition metals missed by 0.4 eV per atom on average, and a compound carries its elements' errors in proportion.", "The states at the Fermi level are averaged over about 0.1 eV.", "A label such as Mg1 counts that element's sites, in the structure's order.", "The formation energy is relative to hcp Mg, bcc V and fcc Al.", "The relaxed crystal is itself among the listed phases, one from the Materials Project.", "r²SCAN can give a metal moments that are too large, or that the real one lacks, and can choose the wrong order."], "values": {"formation_energy_eV_per_atom": -0.007, "energy_above_hull_meV_per_atom": 59, "cohesive_energy_eV_per_atom": 2.6, "band_gap_eV": 0.0, "states_at_fermi_level_per_eV_per_atom": 0.33, "unenhanced_sommerfeld_coefficient_mJ_per_K2_per_mol_of_atoms": 0.78, "density_g_per_cm3": 2.25, "volume_Å3_per_atom": 19.44, "magnetic_order": "antiferromagnetic", "kind_of_order_is_decided_in_this_method": true, "net_moment_μB_per_formula_unit": 0.0, "dimensions_of_bonding": 3, "is_polar": true, "nearest_neighbours_Å": {"Al–Al": 2.64, "Mg–V": 2.85, "Mg–Al": 2.87, "Mg–Mg": 3.01}, "neighbours": {"Mg1": "1 V at 2.85 Å, 3 Mg at 3.12 Å and 12 Al (3 at 3.13, 6 at 3.17 and 3 at 3.19 Å)", "Mg2": "5 Al (3 at 2.93 and 2 at 3.12 Å), 6 Mg (2 at 3.05, 2 at 3.13 and 2 at 3.19 Å) and 1 V at 3.05 Å", "Mg3": "6 Mg (3 at 3.01, 1 at 3.12 and 2 at 3.49 Å) and 9 Al (6 at 3.06 to 3.10 and 3 at 3.48 Å)", "Mg4": "5 Al (1 at 2.90, 2 at 2.96 and 2 at 3.15 Å) and 7 Mg at 3.01 to 3.11 Å", "Mg5": "5 Al at 2.87 to 3.12 Å and 8 Mg at 3.01 to 3.49 Å", "V": "4 Mg (1 at 2.85 and 3 at 3.05 Å) and 6 Al at 2.89 Å", "Al1": "3 Al (1 at 2.67 and 2 at 2.76 Å) and 9 Mg at 2.92 to 3.48 Å [distorted icosahedron]", "Al2": "3 Al (1 at 2.67 and 2 at 2.74 Å) and 8 Mg at 2.90 to 3.13 Å", "Al3": "3 Al (1 at 2.64, 1 at 2.68 and 1 at 2.76 Å), 8 Mg at 2.87 to 3.48 Å and 1 V at 2.89 Å [distorted icosahedron]"}, "lowest_mixture_of_other_formulas": [{"formula": "Mg3V2Al18", "space_group": "Fd-3m", "share_of_atoms": 0.397, "formation_energy_eV_per_atom": -0.155, "structure_is_from": "the Materials Project"}, {"formula": "Mg", "share_of_atoms": 0.345}, {"formula": "Mg3Al2", "space_group": "P4_132", "share_of_atoms": 0.259, "formation_energy_eV_per_atom": -0.018, "structure_is_from": "OQMD"}], "energy_above_that_mixture_meV_per_atom": 59}, "structure": {"cell": {"a": 14.616, "c": 9.14}, "sites": [["Mg", "3a", 0, 0, 0], ["Mg", "9b", 0.1004, 0.8996, 0.4965], ["Mg", "9b", 0.1166, 0.8834, 0.8893], ["Mg", "9b", 0.2015, 0.7985, 0.1194], ["Mg", "18c", 0.0386, 0.3605, 0.3647], ["V", "3a", 0, 0, 0.312], ["Al", "9b", 0.209, 0.791, 0.6079], ["Al", "9b", 0.2709, 0.7291, 0.3716], ["Al", "18c", 0.0011, 0.1824, 0.1879]], "relaxed_in": "r²SCAN", "before_relaxation": {"source": "a calculated one from the Alexandria database", "space_group": "R3m", "cell": {"a": 14.747, "c": 9.141}, "sites": [["Mg", "3a", 0, 0, 0], ["Mg", "9b", 0.1, 0.9, 0.499], ["Mg", "9b", 0.1162, 0.8838, 0.8922], ["Mg", "9b", 0.2007, 0.7993, 0.1243], ["Mg", "18c", 0.0388, 0.3601, 0.369], ["V", "3a", 0, 0, 0.3113], ["Al", "9b", 0.2081, 0.7919, 0.6113], ["Al", "9b", 0.2711, 0.7289, 0.3758], ["Al", "18c", 0.0009, 0.1817, 0.1916]]}}, "notes_on_the_results": {"notes": ["Another structure of this formula, one from the Materials Project in space group I-43m, lies 8 meV per atom above the crystal."]}, "run_times": {"relaxation_and_ground_state": ["The learned potential PET-OMat, first guess at the structure, which DFT may not use (29 atoms): 14 s on 4 vCPUs (AMD EPYC).", "r²SCAN single point, 2 runs (29 atoms): 30 s (4×4×4 k-mesh, light settings) and 56 s (3×3×3 k-mesh, spin-polarised) on 4 vCPUs (Intel Xeon).", "r²SCAN single point, 7 runs (spin-polarised): from 9 s (29 atoms, 4×4×4 k-mesh, light settings) to 2.4 min (58 atoms, 108 k-points) on 16 vCPUs, summing to 6.5 min.", "r²SCAN relaxation, 2 runs (spin-polarised): 43 s (29 atoms, 80 k-points, 4 steps) and 2.2 min (58 atoms, 45 k-points, 5 steps) on 16 vCPUs (Intel Xeon).", "r²SCAN single point with band energies (58 atoms, 108 k-points, bands at 89 k-points, spin-polarised): 4.0 min on 16 vCPUs (AMD EPYC).", "Together these used 3.7 vCPU-hours."]}}